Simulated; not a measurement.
{"formula": "Mn3Fe2Cr(PO4)6", "space_group": "P1", "property": "Bader charges", "method": {"name": "r²SCAN+U (U = 1.7 eV on Mn, 2.5 eV on Fe and 1 eV on Cr), with Bader's analysis of the density", "program": "our DFT code", "known_error": "In our tests on over 100 crystals, our DFT code's and VASP's mean charges of an element differed by 0.01 e in the median, and by about 0.3 e at most, in perchlorates, where our DFT code's match a calculation with all the electrons."}, "notes": ["Sites are numbered by element in the order of the structure's list, and are given only where an element's atoms differ by 0.05 e or more.", "A Bader charge is not an oxidation state: in a salt it's usually smaller, and in an alloy it also counts how the atoms share the space.", "Our own script averages the atoms' charges, and gives any maximum of the density on a bond between two like atoms of a non-metal or metalloid to those atoms.", "The remaining notes are on the crystal's structure and ground state.", "In our tests on oxides, the gap in r²SCAN with a U missed measured ones by 0.5 eV on average, and was about as often too wide as too narrow.", "r²SCAN+U can choose the wrong magnetic order, or give one to a crystal that really has none.", "With a U, an order of the d orbitals can distort a crystal far more than it really does."], "caution": "The crystal's structure or ground state is in some doubt; see the notes after the results.", "values": {"mean_charges_e": {"Mn": 2.03, "Fe": 1.8, "Cr": 2.01, "P": 3.9, "O": -1.46}, "charges_of_unlike_sites_e": {"Mn1": 1.97, "Mn2": 1.98, "Mn3": 2.14, "Fe1": 1.58, "Fe2": 2.02, "O1": -1.47, "O2": -1.53, "O3": -1.47, "O4": -1.48, "O5": -1.46, "O6": -1.42, "O7": -1.46, "O8": -1.43, "O9": -1.54, "O10": -1.41, "O11": -1.47, "O12": -1.49, "O13": -1.42, "O14": -1.42, "O15": -1.46, "O16": -1.49, "O17": -1.41, "O18": -1.44, "O19": -1.46, "O20": -1.51, "O21": -1.5, "O22": -1.44, "O23": -1.46, "O24": -1.49}, "mean_basin_volumes_Å3": {"Mn": 7.4, "Fe": 9.9, "Cr": 7.5, "P": 2.8, "O": 14.8}}, "structure": {"cell": {"a": 8.208, "b": 8.438, "c": 8.467, "alpha": 60.32, "beta": 61.37, "gamma": 89.93}, "sites": [["Mn", "1a", 0, 0, 0], ["Mn", "1a", 0.2277, 0.7914, 0.4145], ["Mn", "1a", 0.506, 0.5053, 0.9862], ["Fe", "1a", 0.3594, 0.6472, 0.7044], ["Fe", "1a", 0.8661, 0.1514, 0.6975], ["Cr", "1a", 0.7184, 0.2861, 0.4235], ["P", "1a", 0.115, 0.6009, 0.2121], ["P", "1a", 0.3209, 0.1155, 0.4805], ["P", "1a", 0.4102, 0.1913, 0.9108], ["P", "1a", 0.6174, 0.69, 0.1967], ["P", "1a", 0.8155, 0.8893, 0.5098], ["P", "1a", 0.9015, 0.3897, 0.9239], ["O", "1a", 0.0522, 0.7621, 0.0907], ["O", "1a", 0.1026, 0.5406, 0.7599], ["O", "1a", 0.1144, 0.1065, 0.6402], ["O", "1a", 0.1772, 0.6323, 0.338], ["O", "1a", 0.2456, 0.156, 0.8847], ["O", "1a", 0.275, 0.5814, 0.0309], ["O", "1a", 0.3089, 0.9152, 0.5183], ["O", "1a", 0.3737, 0.273, 0.2533], ["O", "1a", 0.3861, 0.0378, 0.1175], ["O", "1a", 0.4224, 0.3916, 0.878], ["O", "1a", 0.4592, 0.7106, 0.3756], ["O", "1a", 0.4649, 0.1496, 0.5305], ["O", "1a", 0.5491, 0.653, 0.0756], ["O", "1a", 0.6123, 0.7287, 0.693], ["O", "1a", 0.615, 0.2189, 0.7243], ["O", "1a", 0.69, 0.5364, 0.3072], ["O", "1a", 0.7473, 0.4661, 0.881], ["O", "1a", 0.7807, 0.8898, 0.0098], ["O", "1a", 0.7984, 0.0522, 0.5518], ["O", "1a", 0.8362, 0.948, 0.3013], ["O", "1a", 0.8476, 0.3127, 0.1504], ["O", "1a", 0.912, 0.2268, 0.8801], ["O", "1a", 0.9558, 0.3999, 0.3885], ["O", "1a", 0.9788, 0.8254, 0.5324]], "relaxed_in": "r²SCAN+U (U = 1.7 eV on Mn, 2.5 eV on Fe and 1 eV on Cr)", "starting_structure": "a calculated one from the Materials Project"}, "ground_state": {"method": "r²SCAN+U", "program": "our DFT code", "energy_above_hull_meV_per_atom": 73, "magnetic_order": "ferrimagnetic", "kind_of_order_is_decided_in_this_method": false}, "notes_on_the_results": {"notes": ["The remaining notes are on the crystal's structure and ground state.", "The crystal's relaxation began in space group R3 with 36 atoms in the primitive cell, and didn't keep that symmetry.", "The magnetic order is undecided, since the lowest states are too close to rank with confidence.", "The gap depends on the order: in r²SCAN+U and on the same k-points, another state, with opposed spins and no net moment, has a gap that is 0.17 eV wider."]}, "run_times": {"this_property": ["Our DFT code, r²SCAN+U single point with Bader charges (36 atoms, 180 k-points, spin-polarised): 6.1 min on 16 vCPUs (AMD EPYC)."]}}